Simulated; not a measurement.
{"formula": "GaV2Cl6", "space_group": "C2/m", "property": "refractive index and optical absorption", "method": {"name": "r²SCAN+U+rVV10 by independent particles, moved to HSE06's gap, without excitons, local fields, phonons or spin–orbit coupling", "program": "dft", "known_error": "We have no test on magnets, and in our tests on 54 other crystals with direct gaps over 1.2 eV, it missed the refractive index measured below the gap by 3% on average."}, "notes": ["In a magnet one shift for all transitions is crude, and those within an ion's own shell, which colour many such crystals, are missing. Local fields would lower the index and the absorption most for light polarised perpendicular to its layers. In our tests on four layered semiconductors, that index less the one within the layers was 0.2 to 0.6 too high, so a large birefringence may be half the real one, and a small one many times too small or of the wrong sign.", "HSE06 can hold up moments and open a false gap in a compound that is really a metal, as many with one d electron or a mixed valence are.", "The onsets share the error of HSE06's gap. In our tests on 44 magnetic insulators of 3d metals, HSE06 missed the measured gap, mostly an edge of absorption, by 0.7 eV on average, and was usually too wide.", "The remaining notes are on the crystal's structure and ground state.", "In our tests on five chlorides and bromides, the gap in r²SCAN with a U was up to 1.5 eV too narrow.", "r²SCAN+U+rVV10 can choose the wrong magnetic order, or give one to a crystal that really has none."], "structure": {"cell": {"a": 11.658, "b": 3.655, "c": 10.279, "beta": 112.73}, "sites": [["Ga", "2a", 0, 0, 0], ["V", "4i", 0.3291, 0, 0.6622], ["Cl", "4i", 0.0155, 0, 0.2618], ["Cl", "4i", 0.3295, 0, 0.4195], ["Cl", "4i", 0.3266, 0, 0.8979]], "relaxed_in": "r²SCAN+U+rVV10 (U = 1 eV on V)", "starting_structure": "a calculated one from the Alexandria database"}, "values": {"refractive_index_at_long_wavelengths": 2.15, "electronic_permittivity": 4.67, "refractive_index_at_589_nm": 2.72, "refractive_index_at_589_nm_by_polarisation": {"at 6° from c": 2.37, "nearly perpendicular to the bc plane": 2.27, "along b": 3.4}, "birefringence_at_long_wavelengths": 0.467, "birefringence_at_589_nm": 1.126, "abbe_number": null, "onset_of_direct_absorption_at_1_per_μm_eV": 1.76, "onset_above_band_gap_eV": 0.5, "onset_of_direct_absorption_at_10_per_μm_eV": 1.86, "direct_absorption_at_589_nm_per_μm": 26, "efficiency_of_an_ideal_solar_cell_0.5_μm_thick_by_direct_absorption_percent": 16.4}, "ground_state": {"method": "r²SCAN+U+rVV10", "program": "dft", "energy_above_hull_meV_per_atom": 99, "magnetic_order": "antiferromagnetic"}, "notes_on_the_results": {"notes": ["Every transition is moved up by 0.52 eV, which makes the least direct gap 1.44 eV, as in HSE06. The band gap in HSE06 is 1.26 eV, and without phonons nothing is absorbed between the two.", "The transition across r²SCAN+U+rVV10's least direct gap is weak: its Kane energy 2|p|²/m is 0.03 eV, as a mean over polarisations. No transition at that point up to 3.0 eV higher has a mean Kane energy of 1 eV.", "Direct absorption that is under 1 per μm, but can still matter in a thick piece, begins at the least direct gap of 1.44 eV.", "Some polarisation reaches 1 per μm at 1.44 eV, and at 2.08 eV all of them do, a spread of 0.64 eV. The first polarisation lies nearly perpendicular to the ab plane and the last at 11° from a, 71° apart. In between, the strongest absorption falls back to 0.00 per μm, at 1.70 eV.", "Up to 8 eV, the mean ε₂, smoothed by 0.1 eV, has peaks of 5.6 at 2.1 eV, 2.6 at 4.6 eV, 2.6 at 5.4 eV and 2.6 at 6.3 eV.", "Light of 589 nm lies above the direct gap, so the index there is the real part of a complex one, which we haven't tested and which can change fast with the wavelength. The mean index doesn't rise from 656 nm to 486, where it is 2.96 and 1.61, so it has no Abbe number.", "The mean indices, the absorption, its onsets and the efficiency are from n and k averaged over the three principal polarisations, whose permittivities are the eigenvalues of the complex tensor. The electronic permittivity is the mean of those eigenvalues in the static limit, and so needn't be the mean index squared. At 589 nm the three polarisations have indices of 2.02, 2.75 and 3.40, and coefficients 4πk/λ of 1.7, 40 and 36 per μm. The principal polarisations aren't all linear here, so their indices differ from those of linear ones, which give the birefringence. The onsets that are given for single polarisations are for linear ones, which needn't be these. Where the polarisations differ much, a real film or powder can be far from their mean, depending on its grains' size and orientation.", "Sunlight (AM1.5G) offers 37.0 mA/cm² above the band gap of 1.26 eV, of which a film 500 nm thick on a mirror, with no reflection at its front, absorbs 18.8 by direct transitions. With only the radiative loss of a perfect absorber with that gap, a film's efficiency would be 16.4%."]}, "run_times": {"this_property": ["HSE06 single point with band energies (18 atoms, 20 k-points, bands at 4 k-points, spin-polarised): 67 s on 16 vCPUs (Intel Xeon).", "r²SCAN+U+rVV10 single point with independent-particle optics (18 atoms, 100 k-points, 177 bands, k·p interpolation between the k-points, spin-polarised): 89 s on 16 vCPUs (Intel Xeon).", "r²SCAN+U+rVV10 single point with independent-particle optics (18 atoms, 100 k-points, 1 k-point for the optics, 47 empty bands, spin-polarised): 22 s on 16 vCPUs (AMD EPYC).", "Together these used 47 vCPU-minutes."]}}